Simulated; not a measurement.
{"formula": "BaPb", "space_group": "Cmcm", "property": "Seebeck coefficient against doping and temperature", "of": {"carriers": "electrons"}, "method": {"name": "Boltzmann equation at a constant relaxation time, on r²SCAN's bands with spin–orbit coupling", "program": "The DFT code and BoltzTraP2 26.3.1", "known_error": "In our tests on six undoped semimetals at 300 K, it had the wrong sign in four, and missed the measured coefficients by 9 to 177 μV/K. In later tests with the DFT code on ScAs and WSi₂, whose bands overlap by over 1 eV, it had the right signs, and missed their small coefficients by up to 7 μV/K. Our only test on a doped crystal whose bands overlap by over 0.1 eV in r²SCAN was Cu₃SbSe₄, which is really a semiconductor, and there it missed measured coefficients by up to 340 μV/K."}, "notes": ["BoltzTraP2 interpolated the bands from 817 k-points that symmetry leaves distinct, and misses further points near the edges by about 3 meV.", "Each mass is that of one parabolic band with as many electrons and the same conductivity or Seebeck coefficient. Those are of the electrons alone, and count the undoped crystal's own among them.", "The values without an axis are for grains of all orientations side by side.", "While one sign of carrier conducts, the coefficient depends on how the relaxation time changes with energy, and not on its length. The second set of values has scattering in proportion to the density of states, which in doped crystals missed measurements by more, nearly always falling short, and sometimes had the wrong sign. Among undoped semimetals it had the measured sign in CoSi, NbP, NbAs, TaAs and ScAs, but on r²SCAN's bands not in Fe₂VAl.", "Doping only moves the Fermi level in the static crystal's bands, which is crude at 10²¹ per cm³. Phonon drag and polarons are left out, and whether the crystal can be so doped or so heated isn't calculated."], "caution": "Some of these results are doubtful; see the notes after them.", "structure": {"cell": {"a": 5.388, "b": 12.736, "c": 4.867}, "sites": [["Ba", "4c", 0, 0.1318, 0.25], ["Pb", "4c", 0, 0.422, 0.25]], "relaxed_in": "r²SCAN", "starting_structure": "a calculated one from the Materials Project"}, "values": {"net_doping_per_cm3": [1e+18, 1e+19, 1e+20, 1e+21], "seebeck_coefficient_microvolt_per_K": {"300 K": [-8, -8, -7, -11], "600 K": [-15, -15, -16, -25], "900 K": [-23, -23, -24, -35]}, "seebeck_coefficient_with_scattering_by_density_of_states_microvolt_per_K": {"300 K": [5, 5, 7, 27], "600 K": [18, 19, 20, 34], "900 K": [28, 28, 29, 37]}, "seebeck_coefficient_by_axis_microvolt_per_K": {"a": {"300 K": [2, 2, 3, 7], "600 K": [8, 8, 8, 11], "900 K": [14, 14, 14, 15]}, "b": {"300 K": [-40, -40, -40, -48], "600 K": [-84, -84, -86, -90], "900 K": [-118, -118, -119, -113]}, "c": {"300 K": [-9, -9, -8, -10], "600 K": [-18, -18, -19, -26], "900 K": [-29, -29, -30, -39]}}, "conductivity_over_relaxation_time_1e18_per_ohm_m_s": {"300 K": [78, 78, 79, 88], "600 K": [78, 78, 79, 90], "900 K": [80, 80, 81, 91]}, "conductivity_over_relaxation_time_by_axis_1e18_per_ohm_m_s": {"a": {"300 K": [81, 81, 81, 76], "600 K": [81, 81, 81, 76], "900 K": [82, 82, 82, 77]}, "b": {"300 K": [20, 20, 21, 38], "600 K": [21, 22, 23, 40], "900 K": [24, 24, 25, 41]}, "c": {"300 K": [130, 130, 140, 150], "600 K": [130, 130, 130, 150], "900 K": [130, 130, 140, 160]}}, "undoped_seebeck_coefficient_microvolt_per_K": {"300 K": -8, "600 K": -15, "900 K": -23}, "undoped_seebeck_coefficient_with_scattering_by_density_of_states_microvolt_per_K": {"300 K": 5, "600 K": 18, "900 K": 28}, "undoped_seebeck_coefficient_by_axis_microvolt_per_K": {"a": {"300 K": 2, "600 K": 8, "900 K": 14}, "b": {"300 K": -40, "600 K": -84, "900 K": -118}, "c": {"300 K": -9, "600 K": -18, "900 K": -29}}, "undoped_conductivity_over_relaxation_time_1e18_per_ohm_m_s": {"300 K": 78, "600 K": 78, "900 K": 80}, "undoped_conductivity_over_relaxation_time_by_axis_1e18_per_ohm_m_s": {"a": {"300 K": 81, "600 K": 81, "900 K": 82}, "b": {"300 K": 20, "600 K": 21, "900 K": 24}, "c": {"300 K": 130, "600 K": 130, "900 K": 130}}, "undoped_carriers_of_each_sign_per_cm3": {"300 K": 4.6e+20, "600 K": 5.2e+20, "900 K": 6.2e+20}, "fermi_level_above_the_conduction_band_bottom_eV": {"300 K": [0.27, 0.28, 0.29, 0.39], "600 K": [0.27, 0.27, 0.28, 0.38], "900 K": [0.25, 0.25, 0.26, 0.35]}, "conductivity_mass_in_electron_masses": {"300 K": [0.37, 0.37, 0.38, 0.52], "600 K": [0.41, 0.41, 0.42, 0.55], "900 K": [0.49, 0.49, 0.5, 0.61]}, "seebeck_mass_in_electron_masses": {"300 K": [0.91, 0.91, 0.92, 1.3], "600 K": [1.0, 1.0, 1.0, 1.4], "900 K": [1.2, 1.2, 1.2, 1.4]}, "highest_power_factor_over_relaxation_time_1e10_W_per_m_K2_s": {"300 K": 0.97, "600 K": 5.7, "900 K": 11}, "doping_at_that_power_factor_per_cm3": {"300 K": 1e+21, "600 K": 1e+21, "900 K": 1e+21}, "seebeck_coefficient_at_that_power_factor_microvolt_per_K": {"300 K": -11, "600 K": -25, "900 K": -35}, "overlap_of_these_bands_eV": 0.56}, "ground_state": {"method": "r²SCAN", "program": "dft", "energy_above_hull_meV_per_atom": 0, "magnetic_order": "none"}, "notes_on_the_results": {"notes": ["The undoped crystal's own electrons and holes change the coefficient by 10 μV/K or more up to 10²¹ per cm³ at 300 K, up to 10²¹ at 600 K and up to 10²¹ at 900 K, and the second set's often at heavier doping and lower temperature too. Those values hang on the overlap, and on giving electrons and holes the same relaxation time. r²SCAN can close a real gap. HSE06 gives these bands no gap.", "The bands have an overlap of 0.56 eV, against an overlap of 0.61 eV without spin–orbit coupling. A narrow gap or an overlap can change much with the method, and these results with it.", "Within 0.3 eV of their bottom, the conduction bands have minima at a point near k = (0.24, 0.99, 0) (2 valleys) and at a point near k = (0, 0, 0.36) (2 valleys, 0.12 eV higher). Here k is in the reciprocal axes of the conventional cell. Valleys with a barrier of under 15 meV between them count as one.", "If the real crystal has a gap, even HSE06 may leave it too narrow or closed, since the structure was relaxed without one, which can move the bonds that set it.", "The undoped values hang on the overlap, and the coefficient above all on the assumption that electrons and holes have the same relaxation time. At 300, 600 and 900 K the two sets disagree even in its sign, so the bands alone don't settle it.", "The highest power factor is sought among the dopings of 10¹⁷ to 10²¹ per cm³ that give the coefficient the carriers' own sign, and leave the Fermi level within 0.5 eV of the overlap. At 300, 600 and 900 K it is still rising at one of those limits. At 300, 600 and 900 K its coefficient is under 100 μV/K in size, so the carriers' own conduction of heat would leave a poor thermoelectric."]}, "run_times": {"this_property": ["r²SCAN+SOC single point with band energies, 4 runs (4 atoms, 336 k-points): from 11 s (bands at 265 k-points) to 26 s (bands at 259 k-points) on 16 vCPUs, summing to 70 s.", "BoltzTraP2, band interpolation and Boltzmann transport (4 atoms, 6 bands, 817 irreducible k-points): 21 s on 4 vCPUs (AMD EPYC).", "BoltzTraP2, band interpolation and search for valleys (4 atoms, 6 bands, 817 irreducible k-points): 19 s on 4 vCPUs (AMD EPYC).", "Together these used 21 vCPU-minutes."]}}